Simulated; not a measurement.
{"formula": "ScPtCuAu", "space_group": "I-4m2", "property": "optical response and colour of a metal", "method": {"name": "r²SCAN", "program": "dft", "known_error": "In our tests on 21 metals, its reflectance near 633 nm missed the measured one by 4 percentage points in the median, but by 19 to 28 in copper, TiN and AuAl₂, and in an earlier test by 38 in VN."}, "notes": ["The spectrum is that of independent particles, without local fields or spin–orbit coupling. The free electrons' damping isn't calculated, but taken as 0.1 eV. The transitions between bands are smeared by 0.1 eV, and their lifetimes, which would smooth peaks and dips, are left out.", "A reflectance is a flat surface's at normal incidence, and the colour is that of its mirror reflection in daylight. They and ε are means over polarisations. The film is free-standing and has that mean ε, and the sunlight is AM1.5G. The sphere is far smaller than the wavelength, and a value for a range is a mean over photon energy. The dip is the lowest clear local minimum from 390 to 750 nm, and its place is only rough.", "r²SCAN puts the filled d bands of Cu and Au too high, so any transitions from them begin too low, in a true metal by some tenths of an eV.", "The lowest plasmon is taken as the first energy at which ε₁ rises through zero with an ε₂ under 2, or under 5 if that zero is sharp. The strongest peak of energy loss can lie far higher. Over 8 eV ε₁ often grazes zero, so the plasmon can be many eV wide, and another zero could have counted. Its energy hasn't been tested against measurement."], "structure": {"cell": {"a": 3.986, "c": 7.934}, "sites": [["Sc", "2a", 0, 0, 0], ["Pt", "2c", 0, 0.5, 0.25], ["Cu", "2b", 0, 0, 0.5], ["Au", "2d", 0, 0.5, 0.75]], "relaxed_in": "r²SCAN", "starting_structure": "a calculated one from the Alexandria database"}, "values": {"unscreened_plasma_energy_of_free_electrons_eV": 4.84, "least_unscreened_plasma_energy_over_polarisations_eV": 4.29, "polarisation_of_plasmon_and_onset": "along c", "lowest_plasmon_eV": 11.2, "interband_onset_eV": 0.55, "reflectance_percent": {"450 nm": 52, "550 nm": 58, "633 nm": 55, "650 nm": 54}, "permittivity_at_633_nm": {"ε1": 6.8, "ε2": 27}, "dip_in_reflectance": {"wavelength_nm": 720, "reflectance_percent": 52}, "interband_ε2": {"0.5 eV": 0.91, "0.75 eV": 9.3, "1 eV": 15, "1.25 eV": 25, "1.5 eV": 30, "2 eV": 27, "3 eV": 16, "5 eV": 9.8}, "colour_CIELAB": {"L*": 80, "a*": -3, "b*": 4, "C*": 5}, "sunlight_absorbed_by_an_opaque_piece_percent": 44, "daylight_through_a_10_nm_film_percent": 17, "width_of_hyperbolic_range_eV": 0.01, "absorption_of_a_small_sphere_in_water_um2_per_um3": {"400 to 700 nm": 12, "700 to 1350 nm": 5.1}, "mean_interband_ε2_from_800_to_2500_nm": 17}, "ground_state": {"method": "r²SCAN", "program": "dft", "energy_above_hull_meV_per_atom": 87, "magnetic_order": "none"}, "notes_on_the_results": {"notes": ["The free electrons' plasma energy is 4.84 eV (4.3 across c and 5.8 along c). The plasmon is given for light polarised along c, where the crystal conducts best. That polarisation's ε₁ first rises through zero at 1.18 eV, but with an ε₂ of 9.9 that is too damped to count as a plasmon. The lowest zero that is sharp, or has little loss, is the plasmon at 11.20 eV.", "Up to 8 eV, the mean ε₂ of the transitions between bands has a local peak of 31 at 1.4 eV. For light polarised along c, the ε₂ of the transitions between bands first reaches 1 at 0.55 eV. A clear window, in which it stays under 1 just above the plasmon, is looked for only where the plasmon lies under 5 eV.", "At 633 nm, by axis, ε is 3.0 + 32i across c and 15 + 16i along c. Depending on the polarisation, it reflects 60% across c and 45% along c, a contrast of 14 points by the unrounded values.", "The absorption of a small sphere of it in water has no strong, clear peak between 0.5 and 5 eV, but rises to 54 μm² per μm³ by 5 eV. The sphere's plasmon needs ε₁ near −3.5 and a small ε₂.", "From 2.11 eV to 3.49 eV, ε₁ is negative for one polarisation and positive for another, and that is the widest of several such stretches. But to count as hyperbolic it has to be larger in size than ε₂ in both, and no such range is 0.05 eV wide. Within that stretch it comes nearest at 3.00 eV, where ε is −4.6 + 16i across c and 5.6 + 16i along c."]}, "run_times": {"this_property": ["r²SCAN single point with independent-particle optics (4 atoms, 972 k-points, 486-point k-mesh for the optics, 64 bands, k·p interpolation between the k-points): 31 s on 4 vCPUs (AMD EPYC)."]}}